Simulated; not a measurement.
{"material": "amorphous Si₀.₉Hf₀.₁O₂ on SiGe", "family": "amorphous insulators on silicon, germanium and other cubic channels", "design": {"channel": "SiGe", "host": "Si", "guest": "Hf", "share": 0.1, "nitrogen": 0}, "what": "one periodic stack of amorphous Si₀.₉Hf₀.₁O₂ and SiGe(001), with two interfaces", "formula": "Hf4Ge44O104Si84", "method": "A stack is periodic, with two abrupt interfaces on SiGe(001), and has no native oxide, interlayer, hydrogen or fixed charge. The insulator has just enough extra anions to take the electrons of the faces' cut bonds. The channel is an unstrained, ordered cell of eight atoms, and not a random alloy. The insulator was melted and quenched between the faces by the learned potential PET-MAD, with every mass set to 25 u, under restraints that keep the channel whole, its back bonds free of anions, the anions apart and the film unpolarised. Then r²SCAN relaxed it for up to about eight steps at one k-point, with the channel's inner planes held, and lined up the two sides by the potentials at their atoms. The insulator's edges are medians over 6 cells of the glass alone, which PET-MAD quenched and r²SCAN relaxed. They are from PBE0 with 1/ε∞ of exact exchange, in one snapshot of PET-MAD's zero-point and 300 K vibrations. The channel's edges are HSE06's at r²SCAN's lattice, with the valence edge raised as spin–orbit coupling raises r²SCAN's. The code is our DFT code, but for the channel's lattice and spin–orbit shift and the glass's ε∞, which are VASP's.", "check_against_measurements": {"summary": "This method failed its check, against internal photoemission from one group on 12 channels and photoemission from seven groups on silicon. Between channels, a change in the insulator's conduction edge over the channel's valence edge was 0.68 eV off (root mean square), where 0.5 was allowed and predicting no change gives 0.70. A change of insulator was 0.69 eV off for electrons, against 0.64, and 0.87 for holes, against 0.92. Without silica, both were about twice as far off as predicting no change. Against internal photoemission, the conduction edges of insulators other than silica lay 0.5 eV too low on silicon, on average, and 0.5 eV too high on germanium. Barriers for holes were 0.7 eV too high on average, and Al₂O₃'s and HfO₂'s on silicon 0.9 to 2.3 eV too high. Nine of the alloy channels weren't compared, SiGe among them. The channel's gap, which the barrier for electrons subtracts, is unchecked, as are the density, the permittivity and the bonds.", "properties": {}}, "caveats": ["The potential feels no long-range field, and it sets where the ions near the interface end up, and so the interface's dipole. Melting eight pairs again in r²SCAN moved their mean barriers by up to 0.7 eV, and the standard errors leave that out.", "A stack has a gap if r²SCAN gives it over 0.3 eV at its one k-point. The others are averaged in, and the mean is unsound if they are the majority.", "By our own rule, a cell is partly crystallised if its cations' strongest Bragg peak is over half a perfect crystal's. Glassy ones have 0.15 to 0.4 of it, and some lie between.", "The hybrid's gaps of these glasses can miss those of real films by about 2 eV either way. Silica's is 9.9 eV against a measured 8.9 (Afanas'ev and Stesmans, 2000)."], "this_stack": {"electron_barrier_ev": 3.367, "hole_barrier_ev": 4.884, "r2scan_gap_at_one_k_point_ev": 1.129}, "mean_of_all_stacks": {"electron_barrier_ev": 3.207, "hole_barrier_ev": 5.045, "percent_with_a_gap": 70.0}, "partly_crystallised": false, "strongest_bragg_peak_of_the_cations": 0.211, "mean_atom_of_the_channel_faces": {"bonds_to_insulator_anions": 2.0, "bonds_to_insulator_cations": 0.0, "bonds_along_the_face": 0.0, "share_with_under_four_bonds": 0.0}, "largest_force_left_ev_angstrom": 0.081, "quench_ps": 13.8, "structure_from_learned_potential": {"lattice_angstrom": [[11.106, 0.0, 0.0], [0.0, 11.106, 0.0], [0.0, 0.0, 32.836]], "sites_fractional": [["Si", 0.0462, 0.0481, 0.4232], ["Ge", 0.2486, 0.2544, 0.4101], ["Si", 0.9762, 0.4817, 0.4263], ["Ge", 0.262, 0.7854, 0.419], ["Si", 0.4766, 0.9825, 0.4283], ["Ge", 0.7581, 0.2848, 0.4235], ["Si", 0.447, 0.4624, 0.4285], ["Ge", 0.7506, 0.7494, 0.4189], ["Si", 0.1095, 0.3845, 0.3784], ["Ge", 0.3908, 0.121, 0.3792], ["Si", 0.1231, 0.8956, 0.3782], ["Ge", 0.3756, 0.6234, 0.3841], ["Si", 0.6092, 0.388, 0.3834], ["Ge", 0.8806, 0.1346, 0.3845], ["Si", 0.6154, 0.8812, 0.383], ["Ge", 0.8863, 0.6256, 0.3804], ["Si", 0.9992, 0.2504, 0.3376], ["Ge", 0.254, 0.0071, 0.3363], ["Si", 0.0071, 0.7547, 0.3389], ["Ge", 0.2451, 0.5062, 0.3389], ["Si", 0.5088, 0.2529, 0.3386], ["Ge", 0.7479, 0.0047, 0.3414], ["Si", 0.5023, 0.7481, 0.3402], ["Ge", 0.7453, 0.5045, 0.3397], ["Si", 0.1223, 0.125, 0.296], ["Ge", 0.3778, 0.375, 0.296], ["Si", 0.1223, 0.625, 0.296], ["Ge", 0.3778, 0.875, 0.296], ["Si", 0.6223, 0.125, 0.296], ["Ge", 0.8778, 0.375, 0.296], ["Si", 0.6223, 0.625, 0.296], ["Ge", 0.8778, 0.875, 0.296], ["Si", 0.0027, 0.0, 0.2537], ["Ge", 0.2472, 0.25, 0.2537], ["Si", 0.0027, 0.5, 0.2537], ["Ge", 0.2472, 0.75, 0.2537], ["Si", 0.5027, 0.0, 0.2537], ["Ge", 0.7472, 0.25, 0.2537], ["Si", 0.5027, 0.5, 0.2537], ["Ge", 0.7472, 0.75, 0.2537], ["Si", 0.1223, 0.375, 0.2114], ["Ge", 0.3778, 0.125, 0.2114], ["Si", 0.1223, 0.875, 0.2114], ["Ge", 0.3778, 0.625, 0.2114], ["Si", 0.6223, 0.375, 0.2114], ["Ge", 0.8778, 0.125, 0.2114], ["Si", 0.6223, 0.875, 0.2114], ["Ge", 0.8778, 0.625, 0.2114], ["Si", 0.0027, 0.25, 0.1691], ["Ge", 0.2472, 0.0, 0.1691], ["Si", 0.0027, 0.75, 0.1691], ["Ge", 0.2472, 0.5, 0.1691], ["Si", 0.5027, 0.25, 0.1691], ["Ge", 0.7472, 0.0, 0.1691], ["Si", 0.5027, 0.75, 0.1691], ["Ge", 0.7472, 0.5, 0.1691], ["Si", 0.1223, 0.125, 0.1268], ["Ge", 0.3778, 0.375, 0.1268], ["Si", 0.1223, 0.625, 0.1268], ["Ge", 0.3778, 0.875, 0.1268], ["Si", 0.6223, 0.125, 0.1268], ["Ge", 0.8778, 0.375, 0.1268], ["Si", 0.6223, 0.625, 0.1268], ["Ge", 0.8778, 0.875, 0.1268], ["Si", 0.0095, 0.9911, 0.0865], ["Ge", 0.2544, 0.2422, 0.0814], ["Si", 0.0047, 0.4947, 0.0861], ["Ge", 0.2589, 0.7393, 0.0847], ["Si", 0.498, 0.0012, 0.0841], ["Ge", 0.7513, 0.2442, 0.0832], ["Si", 0.5069, 0.4884, 0.0832], ["Ge", 0.7548, 0.7457, 0.088], ["Si", 0.1123, 0.3623, 0.0436], ["Ge", 0.3806, 0.1124, 0.0334], ["Si", 0.131, 0.8649, 0.0459], ["Ge", 0.3789, 0.6056, 0.0403], ["Si", 0.6204, 0.3591, 0.0383], ["Ge", 0.8837, 0.1083, 0.0451], ["Si", 0.6211, 0.8632, 0.0503], ["Ge", 0.8841, 0.6244, 0.0464], ["Si", 0.0233, 0.2063, 0.0033], ["Ge", 0.2242, 0.9874, 0.9928], ["Si", 0.0264, 0.7295, 0.0061], ["Ge", 0.2114, 0.5055, 0.0007], ["Si", 0.5305, 0.2108, 0.9905], ["Ge", 0.7311, 0.9972, 0.0074], ["Si", 0.5364, 0.7154, 0.0092], ["Ge", 0.7469, 0.5092, 0.0064], ["O", 0.1161, 0.6634, 0.8164], ["O", 0.3797, 0.3683, 0.7457], ["O", 0.7511, 0.5247, 0.5961], ["O", 0.1177, 0.6308, 0.987], ["O", 0.1483, 0.1465, 0.4364], ["O", 0.4897, 0.2417, 0.9441], ["O", 0.5758, 0.3253, 0.8708], ["O", 0.7517, 0.3033, 0.9203], ["O", 0.7414, 0.7157, 0.858], ["O", 0.8849, 0.9189, 0.5306], ["O", 0.945, 0.2426, 0.9639], ["Si", 0.9027, 0.2034, 0.6246], ["Si", 0.5544, 0.8502, 0.6909], ["O", 0.3878, 0.3436, 0.6187], ["O", 0.8851, 0.6942, 0.7194], ["Si", 0.271, 0.6558, 0.562], ["O", 0.382, 0.9997, 0.7959], ["Si", 0.6608, 0.2082, 0.7547], ["O", 0.743, 0.7416, 0.7826], ["O", 0.5332, 0.0502, 0.468], ["O", 0.0275, 0.9243, 0.8309], ["O", 0.6831, 0.5206, 0.9027], ["O", 0.8716, 0.3898, 0.4415], ["Si", 0.0969, 0.6296, 0.863], ["O", 0.1447, 0.4171, 0.7586], ["Si", 0.9157, 0.9639, 0.8563], ["O", 0.1923, 0.1202, 0.8281], ["Si", 0.7761, 0.7759, 0.7362], ["Si", 0.9183, 0.7883, 0.55], ["O", 0.9655, 0.5639, 0.8605], ["O", 0.5642, 0.8545, 0.8281], ["O", 0.4835, 0.5231, 0.4719], ["Si", 0.6998, 0.6632, 0.9015], ["Si", 0.6512, 0.1157, 0.4895], ["O", 0.7841, 0.9351, 0.8283], ["O", 0.37, 0.8897, 0.4411], ["O", 0.1446, 0.9226, 0.6308], ["O", 0.1338, 0.9824, 0.7501], ["O", 0.2103, 0.4282, 0.9539], ["O", 0.9506, 0.9906, 0.6715], ["Si", 0.6988, 0.3881, 0.8839], ["Si", 0.0138, 0.6431, 0.7022], ["O", 0.6196, 0.3488, 0.7532], ["O", 0.9373, 0.2604, 0.6696], ["O", 0.7474, 0.173, 0.7932], ["O", 0.6523, 0.7579, 0.7106], ["O", 0.3247, 0.5522, 0.6623], ["O", 0.5486, 0.7456, 0.5023], ["O", 0.7639, 0.9264, 0.9607], ["O", 0.8292, 0.8127, 0.4608], ["O", 0.5509, 0.9082, 0.5675], ["Si", 0.0909, 0.7889, 0.6223], ["O", 0.0206, 0.1267, 0.6117], ["O", 0.2036, 0.6029, 0.5223], ["O", 0.8523, 0.4613, 0.9682], ["Si", 0.4615, 0.2868, 0.8979], ["Si", 0.5061, 0.2762, 0.6367], ["O", 0.5128, 0.3056, 0.6847], ["O", 0.1821, 0.7081, 0.596], ["Si", 0.5923, 0.615, 0.4844], ["Si", 0.7431, 0.0906, 0.833], ["O", 0.7307, 0.1693, 0.714], ["O", 0.6754, 0.2461, 0.4685], ["Hf", 0.784, 0.0238, 0.6863], ["O", 0.7653, 0.0364, 0.4744], ["Si", 0.1042, 0.6522, 0.4908], ["Si", 0.9353, 0.4213, 0.8538], ["O", 0.7778, 0.4235, 0.6689], ["O", 0.9648, 0.3722, 0.8996], ["O", 0.5204, 0.5368, 0.6354], ["Si", 0.0308, 0.331, 0.7678], ["Si", 0.7494, 0.4008, 0.6205], ["O", 0.2908, 0.3398, 0.8173], ["O", 0.1513, 0.1124, 0.6799], ["O", 0.3653, 0.7622, 0.5512], ["O", 0.6714, 0.5478, 0.5192], ["O", 0.1918, 0.5311, 0.8797], ["Si", 0.8803, 0.347, 0.9387], ["Si", 0.9045, 0.3894, 0.6918], ["Si", 0.2384, 0.4195, 0.9061], ["Si", 0.2022, 0.6706, 0.7765], ["O", 0.5395, 0.1304, 0.7605], ["O", 0.5764, 0.6791, 0.577], ["Hf", 0.4643, 0.9865, 0.8526], ["O", 0.0545, 0.7221, 0.6635], ["O", 0.9727, 0.8173, 0.9712], ["Si", 0.6985, 0.8066, 0.8232], ["Si", 0.4265, 0.0445, 0.7509], ["O", 0.6367, 0.1131, 0.988], ["Si", 0.4672, 0.8024, 0.9276], ["O", 0.994, 0.9862, 0.4641], ["O", 0.4762, 0.8075, 0.9768], ["O", 0.0795, 0.2026, 0.7519], ["O", 0.911, 0.3652, 0.741], ["Si", 0.6987, 0.6134, 0.5627], ["O", 0.7918, 0.3993, 0.8464], ["Si", 0.3855, 0.4884, 0.6215], ["O", 0.478, 0.9376, 0.7213], ["Si", 0.8613, 0.8381, 0.9408], ["O", 0.2798, 0.9091, 0.8641], ["Si", 0.2806, 0.4214, 0.7764], ["O", 0.3033, 0.5643, 0.7813], ["O", 0.6622, 0.6339, 0.4419], ["O", 0.7988, 0.9188, 0.7339], ["O", 0.8037, 0.7069, 0.9326], ["Si", 0.5077, 0.3927, 0.7246], ["O", 0.3384, 0.5381, 0.579], ["O", 0.3461, 0.3599, 0.4384], ["O", 0.8569, 0.3193, 0.5993], ["O", 0.6339, 0.62, 0.9904], ["O", 0.4802, 0.9356, 0.9101], ["O", 0.5013, 0.1361, 0.6236], ["O", 0.515, 0.5369, 0.715], ["O", 0.6156, 0.086, 0.8541], ["O", 0.7838, 0.1087, 0.6253], ["Si", 0.2559, 0.2308, 0.8482], ["Hf", 0.6245, 0.0497, 0.5937], ["Si", 0.168, 0.1063, 0.7288], ["O", 0.9723, 0.8079, 0.5944], ["O", 0.8695, 0.1049, 0.8583], ["O", 0.1164, 0.654, 0.7366], ["O", 0.1893, 0.2928, 0.8871], ["O", 0.4616, 0.7505, 0.6724], ["O", 0.3381, 0.7427, 0.9167], ["O", 0.1148, 0.7492, 0.8917], ["O", 0.7949, 0.7172, 0.5545], ["O", 0.1279, 0.1166, 0.9886], ["Si", 0.8674, 0.9375, 0.4823], ["O", 0.1683, 0.7447, 0.4602], ["Si", 0.0702, 0.0368, 0.6484], ["O", 0.6281, 0.3236, 0.6143], ["O", 0.9927, 0.5052, 0.6859], ["Si", 0.4607, 0.6047, 0.6753], ["O", 0.9073, 0.9001, 0.8994], ["O", 0.0432, 0.5416, 0.4653], ["Si", 0.23, 0.8348, 0.904], ["O", 0.315, 0.1222, 0.7331], ["O", 0.0009, 0.3515, 0.8163], ["O", 0.0051, 0.7194, 0.5184], ["O", 0.2072, 0.9255, 0.9425], ["Hf", 0.1912, 0.9454, 0.8057], ["O", 0.6421, 0.1216, 0.5385], ["O", 0.3838, 0.4086, 0.9015], ["O", 0.6341, 0.9379, 0.6596], ["O", 0.3886, 0.1829, 0.8704], ["O", 0.2638, 0.7985, 0.7795], ["Si", 0.5093, 0.78, 0.5496], ["O", 0.5697, 0.7156, 0.911]]}, "structure_after_r2scan": {"lattice_angstrom": [[11.106, 0.0, 0.0], [0.0, 11.106, 0.0], [0.0, 0.0, 32.836]], "sites_fractional": [["Si", 0.0476, 0.0522, 0.4227], ["Ge", 0.2496, 0.2563, 0.4089], ["Si", 0.9787, 0.4845, 0.4237], ["Ge", 0.2627, 0.7892, 0.4186], ["Si", 0.4777, 0.9849, 0.4265], ["Ge", 0.7623, 0.2887, 0.4221], ["Si", 0.4478, 0.4649, 0.4254], ["Ge", 0.7533, 0.7506, 0.4189], ["Si", 0.111, 0.3841, 0.3775], ["Ge", 0.3901, 0.1231, 0.3784], ["Si", 0.124, 0.8972, 0.3785], ["Ge", 0.3723, 0.6261, 0.3836], ["Si", 0.6113, 0.3872, 0.3827], ["Ge", 0.8812, 0.1364, 0.3845], ["Si", 0.6176, 0.8804, 0.3834], ["Ge", 0.8858, 0.6285, 0.3794], ["Si", 0.9993, 0.2506, 0.3371], ["Ge", 0.2539, 0.0069, 0.3357], ["Si", 0.0082, 0.7567, 0.3383], ["Ge", 0.2454, 0.5058, 0.338], ["Si", 0.5094, 0.2535, 0.3378], ["Ge", 0.7492, 0.0042, 0.3411], ["Si", 0.5025, 0.7489, 0.34], ["Ge", 0.746, 0.5045, 0.3389], ["Si", 0.1223, 0.125, 0.296], ["Ge", 0.3778, 0.375, 0.296], ["Si", 0.1223, 0.625, 0.296], ["Ge", 0.3778, 0.875, 0.296], ["Si", 0.6223, 0.125, 0.296], ["Ge", 0.8778, 0.375, 0.296], ["Si", 0.6223, 0.625, 0.296], ["Ge", 0.8778, 0.875, 0.296], ["Si", 0.0027, 0.0, 0.2537], ["Ge", 0.2472, 0.25, 0.2537], ["Si", 0.0027, 0.5, 0.2537], ["Ge", 0.2472, 0.75, 0.2537], ["Si", 0.5027, 0.0, 0.2537], ["Ge", 0.7472, 0.25, 0.2537], ["Si", 0.5027, 0.5, 0.2537], ["Ge", 0.7472, 0.75, 0.2537], ["Si", 0.1223, 0.375, 0.2114], ["Ge", 0.3778, 0.125, 0.2114], ["Si", 0.1223, 0.875, 0.2114], ["Ge", 0.3778, 0.625, 0.2114], ["Si", 0.6223, 0.375, 0.2114], ["Ge", 0.8778, 0.125, 0.2114], ["Si", 0.6223, 0.875, 0.2114], ["Ge", 0.8778, 0.625, 0.2114], ["Si", 0.0027, 0.25, 0.1691], ["Ge", 0.2472, 0.0, 0.1691], ["Si", 0.0027, 0.75, 0.1691], ["Ge", 0.2472, 0.5, 0.1691], ["Si", 0.5027, 0.25, 0.1691], ["Ge", 0.7472, 0.0, 0.1691], ["Si", 0.5027, 0.75, 0.1691], ["Ge", 0.7472, 0.5, 0.1691], ["Si", 0.1223, 0.125, 0.1268], ["Ge", 0.3778, 0.375, 0.1268], ["Si", 0.1223, 0.625, 0.1268], ["Ge", 0.3778, 0.875, 0.1268], ["Si", 0.6223, 0.125, 0.1268], ["Ge", 0.8778, 0.375, 0.1268], ["Si", 0.6223, 0.625, 0.1268], ["Ge", 0.8778, 0.875, 0.1268], ["Si", 0.006, 0.9944, 0.0862], ["Ge", 0.2533, 0.2427, 0.0815], ["Si", 0.0021, 0.4972, 0.086], ["Ge", 0.2549, 0.7436, 0.0839], ["Si", 0.4975, 0.0012, 0.0833], ["Ge", 0.748, 0.2476, 0.0834], ["Si", 0.5038, 0.4917, 0.0826], ["Ge", 0.7534, 0.7475, 0.0876], ["Si", 0.1121, 0.3646, 0.044], ["Ge", 0.3777, 0.1142, 0.0319], ["Si", 0.1244, 0.8679, 0.0442], ["Ge", 0.3779, 0.6121, 0.0393], ["Si", 0.6192, 0.3626, 0.0374], ["Ge", 0.8807, 0.1139, 0.0448], ["Si", 0.6223, 0.8655, 0.0484], ["Ge", 0.8822, 0.6268, 0.045], ["Si", 0.0201, 0.2138, 0.0031], ["Ge", 0.2156, 0.9928, 0.9915], ["Si", 0.0237, 0.7301, 0.0041], ["Ge", 0.2113, 0.507, 0.0015], ["Si", 0.5308, 0.2143, 0.991], ["Ge", 0.7321, 0.0017, 0.0063], ["Si", 0.5359, 0.7189, 0.0071], ["Ge", 0.7452, 0.5117, 0.0048], ["O", 0.1191, 0.6479, 0.814], ["O", 0.3882, 0.3684, 0.7465], ["O", 0.7514, 0.5327, 0.5962], ["O", 0.1188, 0.6322, 0.9868], ["O", 0.151, 0.1493, 0.4355], ["O", 0.4898, 0.2474, 0.9442], ["O", 0.5727, 0.3305, 0.8699], ["O", 0.7509, 0.307, 0.9183], ["O", 0.7333, 0.7211, 0.8547], ["O", 0.8877, 0.9173, 0.5293], ["O", 0.9413, 0.2553, 0.9645], ["Si", 0.9044, 0.2084, 0.6212], ["Si", 0.5576, 0.8492, 0.6877], ["O", 0.388, 0.3445, 0.6167], ["O", 0.8887, 0.6903, 0.7191], ["Si", 0.2689, 0.6569, 0.5605], ["O", 0.3818, 0.0066, 0.7922], ["Si", 0.6666, 0.2085, 0.7509], ["O", 0.7369, 0.7454, 0.7789], ["O", 0.5332, 0.0563, 0.4658], ["O", 0.0249, 0.9324, 0.8271], ["O", 0.6861, 0.5241, 0.8986], ["O", 0.8753, 0.3935, 0.4403], ["Si", 0.0949, 0.6306, 0.8614], ["O", 0.1525, 0.4232, 0.7577], ["Si", 0.9119, 0.9654, 0.8531], ["O", 0.1952, 0.1321, 0.8249], ["Si", 0.778, 0.7747, 0.7329], ["Si", 0.9151, 0.7843, 0.5475], ["O", 0.9625, 0.5655, 0.8582], ["O", 0.5598, 0.8621, 0.8237], ["O", 0.4827, 0.5259, 0.4689], ["Si", 0.6892, 0.6672, 0.8977], ["Si", 0.6526, 0.1176, 0.4874], ["O", 0.7811, 0.9379, 0.8244], ["O", 0.3726, 0.8917, 0.4403], ["O", 0.1398, 0.924, 0.624], ["O", 0.1394, 0.9897, 0.7466], ["O", 0.2074, 0.4259, 0.9549], ["O", 0.9532, 0.9949, 0.6671], ["Si", 0.6988, 0.39, 0.8815], ["Si", 0.0185, 0.6465, 0.7004], ["O", 0.6275, 0.3495, 0.7495], ["O", 0.9444, 0.2662, 0.6656], ["O", 0.752, 0.1732, 0.7895], ["O", 0.6579, 0.7557, 0.7054], ["O", 0.3242, 0.5515, 0.6612], ["O", 0.5432, 0.7446, 0.5019], ["O", 0.7764, 0.9443, 0.9586], ["O", 0.8457, 0.8171, 0.457], ["O", 0.5479, 0.9144, 0.5643], ["Si", 0.0854, 0.7888, 0.6193], ["O", 0.0215, 0.132, 0.6073], ["O", 0.2077, 0.6051, 0.5196], ["O", 0.8474, 0.4725, 0.9642], ["Si", 0.4606, 0.2927, 0.8981], ["Si", 0.5073, 0.2787, 0.6346], ["O", 0.5116, 0.3061, 0.6828], ["O", 0.1745, 0.7038, 0.5938], ["Si", 0.5898, 0.6143, 0.4843], ["Si", 0.7419, 0.0935, 0.8298], ["O", 0.7379, 0.1692, 0.7104], ["O", 0.6828, 0.2474, 0.4674], ["Hf", 0.7864, 0.0234, 0.6821], ["O", 0.7624, 0.0314, 0.4735], ["Si", 0.1067, 0.6553, 0.4888], ["Si", 0.9348, 0.422, 0.851], ["O", 0.783, 0.4269, 0.6671], ["O", 0.9631, 0.374, 0.8972], ["O", 0.5187, 0.5382, 0.6333], ["Si", 0.0388, 0.3355, 0.7649], ["Si", 0.7513, 0.4059, 0.6188], ["O", 0.295, 0.3524, 0.8178], ["O", 0.1562, 0.1117, 0.6746], ["O", 0.3623, 0.7658, 0.5523], ["O", 0.6568, 0.5433, 0.5211], ["O", 0.1867, 0.537, 0.8825], ["Si", 0.8781, 0.3546, 0.9368], ["Si", 0.9121, 0.3939, 0.6886], ["Si", 0.2355, 0.4226, 0.907], ["Si", 0.2046, 0.6724, 0.7752], ["O", 0.5453, 0.1309, 0.7563], ["O", 0.5762, 0.6885, 0.5777], ["Hf", 0.4621, 0.9931, 0.8498], ["O", 0.0558, 0.7317, 0.6629], ["O", 0.9694, 0.8068, 0.9664], ["Si", 0.6927, 0.8109, 0.8194], ["Si", 0.4313, 0.0457, 0.7472], ["O", 0.6366, 0.1167, 0.9867], ["Si", 0.4626, 0.802, 0.9241], ["O", 0.9969, 0.9987, 0.4652], ["O", 0.4811, 0.8079, 0.9727], ["O", 0.0912, 0.2109, 0.7465], ["O", 0.9201, 0.3695, 0.7376], ["Si", 0.6935, 0.6163, 0.5621], ["O", 0.7917, 0.3958, 0.8435], ["Si", 0.3834, 0.489, 0.6199], ["O", 0.4844, 0.9352, 0.7193], ["Si", 0.8573, 0.8423, 0.938], ["O", 0.2763, 0.9204, 0.8622], ["Si", 0.2883, 0.4282, 0.7755], ["O", 0.3124, 0.5717, 0.7778], ["O", 0.6741, 0.6348, 0.4452], ["O", 0.8029, 0.9171, 0.7292], ["O", 0.782, 0.7203, 0.9308], ["Si", 0.5118, 0.3931, 0.7227], ["O", 0.3363, 0.5394, 0.5777], ["O", 0.3486, 0.3616, 0.4362], ["O", 0.8568, 0.3248, 0.5966], ["O", 0.6305, 0.6203, 0.9889], ["O", 0.4838, 0.9336, 0.9057], ["O", 0.5043, 0.1389, 0.6213], ["O", 0.517, 0.5372, 0.7128], ["O", 0.6133, 0.0925, 0.8499], ["O", 0.7857, 0.1128, 0.6222], ["Si", 0.2578, 0.2403, 0.8472], ["Hf", 0.6253, 0.0525, 0.5906], ["Si", 0.1755, 0.1106, 0.7235], ["O", 0.9617, 0.7983, 0.5934], ["O", 0.8661, 0.1059, 0.8563], ["O", 0.122, 0.6582, 0.7344], ["O", 0.1873, 0.2984, 0.8859], ["O", 0.4612, 0.7504, 0.6706], ["O", 0.3286, 0.752, 0.9155], ["O", 0.1114, 0.7574, 0.8865], ["O", 0.7891, 0.7166, 0.5488], ["O", 0.1217, 0.1228, 0.9864], ["Si", 0.872, 0.9408, 0.4809], ["O", 0.1683, 0.7556, 0.4606], ["Si", 0.0716, 0.0398, 0.6432], ["O", 0.6295, 0.3289, 0.6132], ["O", 0.0003, 0.5099, 0.6824], ["Si", 0.4602, 0.6048, 0.6735], ["O", 0.903, 0.8961, 0.8951], ["O", 0.0505, 0.5464, 0.4616], ["Si", 0.2233, 0.8444, 0.9015], ["O", 0.3231, 0.1223, 0.7268], ["O", 0.0032, 0.354, 0.8133], ["O", 0.0057, 0.7148, 0.5176], ["O", 0.1974, 0.9344, 0.9401], ["Hf", 0.1897, 0.9569, 0.8033], ["O", 0.6425, 0.1266, 0.5366], ["O", 0.381, 0.4133, 0.902], ["O", 0.6356, 0.9375, 0.6561], ["O", 0.3877, 0.1892, 0.8701], ["O", 0.2575, 0.8031, 0.7812], ["Si", 0.5061, 0.7837, 0.5487], ["O", 0.5527, 0.7055, 0.905]]}, "definitions": "The barrier for holes is the channel's valence edge less the insulator's, and that for electrons is the insulator's conduction edge less the channel's. By our own rule, the glass's valence edge passes over one filled level for every 20 anions, which in oxides usually puts it 0.2 to 0.7 eV under the highest, and with nitrogen can put it further. Its conduction edge passes over up to as many empty levels that are spread over fewer than ten atoms.", "run_times": ["r²SCAN and HSE06 on the channel's crystal in our DFT code (8 atoms): 40 s on 16 vCPUs (AMD EPYC).", "melt, quench and vibrations of the glass with PET-MAD, 6 runs (114 atoms): 2,569 to 2,647 s each on 4 vCPUs (AMD EPYC).", "r²SCAN relaxation of the glass in our DFT code, 6 runs (114 atoms): 123 to 323 s each on 16 vCPUs (AMD EPYC, Intel Xeon).", "levels of the glass in our DFT code, once with HSE06 and twice with dielectric-dependent PBE0, 6 runs (114 atoms): 223 to 369 s each on 16 vCPUs (AMD EPYC, Intel Xeon).", "melt and quench of the insulator on the channel with PET-MAD, 10 runs (236 atoms): 541 to 1,343 s each on 16 vCPUs (AMD EPYC, Intel Xeon).", "r²SCAN relaxation of the stack in our DFT code, 10 runs (236 atoms): 123 to 351 s each on 16 vCPUs (AMD EPYC, Intel Xeon)."]}